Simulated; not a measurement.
{"formula": "Ba4AsOTe", "space_group": "Cmcm", "property": "Bader charges", "method": {"name": "r²SCAN+rVV10, with Bader's analysis of the density", "program": "our DFT code", "known_error": "In our tests on over 100 crystals, our DFT code's and VASP's mean charges of an element differed by 0.01 e in the median, and by about 0.3 e at most, in perchlorates, where our DFT code's match a calculation with all the electrons."}, "notes": ["Sites are numbered by element in the order of the structure's list, and are given only where an element's atoms differ by 0.05 e or more.", "A Bader charge is not an oxidation state: in a salt it's usually smaller, and in an alloy it also counts how the atoms share the space.", "Our own script averages the atoms' charges, and gives any maximum of the density on a bond between two like atoms of a non-metal or metalloid to those atoms.", "Electrons between the atoms, as in an electride, count as an atom's unless the density has a maximum there.", "The values leave out spin–orbit coupling."], "values": {"mean_charges_e": {"Ba": 1.25, "As": -1.97, "O": -1.48, "Te": -1.55}, "charges_of_unlike_sites_e": {"Ba1": 1.19, "Ba2": 1.29, "Ba3": 1.26}, "mean_basin_volumes_Å3": {"Ba": 29.9, "As": 49.2, "O": 16.3, "Te": 52.5}}, "structure": {"cell": {"a": 7.256, "b": 18.063, "c": 7.249}, "sites": [["Ba", "4c", 0, 0.0591, 0.25], ["Ba", "4c", 0, 0.4164, 0.25], ["Ba", "8d", 0.25, 0.25, 0], ["As", "4c", 0, 0.8817, 0.25], ["O", "4c", 0, 0.273, 0.25], ["Te", "4c", 0, 0.611, 0.25]], "relaxed_in": "r²SCAN+rVV10", "starting_structure": "a calculated one from the Alexandria database"}, "ground_state": {"method": "r²SCAN+rVV10", "program": "our DFT code", "energy_above_hull_meV_per_atom": 81, "magnetic_order": "none"}, "run_times": {"this_property": ["Our DFT code, r²SCAN+rVV10 single point with Bader charges (14 atoms, 200 k-points): 22 s on 16 vCPUs (Intel Xeon)."]}}